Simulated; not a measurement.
{"formula": "Li2Se", "space_group": "Fm-3m", "property": "relaxed structure and ground state", "method": {"name": "HSEsol", "program": "dft", "in_general": "The crystal is relaxed with density functional theory in a plane-wave PAW code, using HSEsol, a hybrid of PBEsol with a quarter of exact exchange at short range, with spin. DFT starts from a learned potential's guess (PET-MAD or PET-OMat) where that lies near the starting structure, and from the starting structure too where the guess goes far. A few collinear magnetic orders are tried wherever a moment survives, and the relaxation keeps the starting symmetry unless such an order lowers it. All this is at 0 K, for perfectly ordered crystals, without zero-point energy, spin–orbit coupling, a Hubbard U or long-range dispersion forces. Here r²SCAN relaxes each crystal first and searches its magnetic orders. HSEsol then relaxes it again on a coarser k-mesh, and its energy is corrected to the usual mesh by the change that r²SCAN shows between the two. In HSE06, where we tested it, that leaves an error of about 2 meV per atom in an insulator, and up to 20 in a metal. Where both functionals give a crystal no moments and a gap of over 0.15 eV, and r²SCAN shows that the coarser mesh displaces its structure, that is corrected in the same way.", "caveats": ["HSEsol keeps HSE06's screening length, which HSE06's authors chose partly by its agreement with 13 solids' measured band gaps, and this crystal may have been among them."]}, "structure": {"cell": {"a": 5.939}, "sites": [["Li", "8c", 0.25, 0.25, 0.25], ["Se", "4a", 0, 0, 0]], "relaxed_in": "HSEsol", "starting_structure": "a measured one from the Crystallography Open Database", "before_relaxation": {"space_group": "Fm-3m", "cell": {"a": 6.005}, "sites": [["Li", "8c", 0.25, 0.25, 0.25], ["Se", "4a", 0, 0, 0]]}}, "values": {"volume_Å3_per_atom": 17.45, "density_g_per_cm3": 2.94, "formation_energy_eV_per_atom": -1.396, "band_gap_eV": 3.69, "least_direct_gap_eV": 4.37, "magnetic_order": "none"}, "measured": ["Measured at an unlisted temperature: a = 6.005 Å (Zintl et al., Zeitschrift für Elektrochemie und angewandte physikalische Chemie 40, 588, 1934; COD 1011373). Cells that old were often given in kX units, and so may be 0.2% too short. The relaxed volume is 3.3% smaller."], "notes_on_the_results": {"notes": ["Relaxed Li₂Se: space group Fm-3m, 3 atoms in the primitive cell, 17.45 Å³ per atom, 2.94 g/cm³", "Neighbours: Li has 4 Se at 2.57 Å [LiSe₄ tetrahedron]. Se has 8 Li at 2.57 Å [SeLi₈ cube]. The shortest Li–Li distance is 2.97 Å.", "Formation energy: −1.396 eV per atom, from bcc Li (space group Im-3m) and trigonal Se (space group P3_121).", "Magnetism: no moments.", "r²SCAN had relaxed the crystal to 17.86 Å³ per atom.", "Band gap (HSEsol): 3.69 eV, indirect, from Γ to X. The least direct gap is 4.37 eV, at Γ. On this structure r²SCAN's gap is 3.46 eV, and its least direct gap is 4.21 eV."]}, "run_times": {"this_calculation": ["r²SCAN single point, 4 runs (3 atoms): from 4 s to 7 s (both of those: 9×9×9 k-mesh) on 4 vCPUs (Intel Xeon), summing to 22 s.", "r²SCAN relaxation (3 atoms, 6×6×6 k-mesh, 2 steps): 4 s on 4 vCPUs (Intel Xeon).", "HSEsol relaxation (3 atoms, 4×4×4 k-mesh, 3 steps): 4 s on 16 vCPUs (AMD EPYC).", "r²SCAN single point with band energies, 2 runs (3 atoms, 6×6×6 k-mesh): 3 s (bands at 6 k-points) and 5 s (bands at 46 k-points) on 4 vCPUs (Intel Xeon).", "HSEsol single point with band energies (3 atoms, 5×5×5 k-mesh, bands at 2 k-points): 4 s on 16 vCPUs (AMD EPYC).", "Together these used 4.4 vCPU-minutes."]}}